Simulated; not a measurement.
{"formula": "Cu3V2F12·12H2O", "space_group": "P-1", "property": "relaxed structure and formation energy", "method": {"name": "r²SCAN+U (U = 1 eV on V)", "program": "dft", "known_error": "On oxides and halides with a U in our tests, it missed measured formation enthalpies by 0.03 eV per atom and volumes by 1% on average. Its competing phases and elements may have used any of our builds. Put on one zero, their energies agreed within 0.13 meV per atom in nine of ten, but about one magnetic run in fifty ended in another state."}, "notes": ["The hull is built from a list of measured and predicted phases of these elements, in the same method. Most of those were relaxed by a learned potential and then loosely by DFT, which in a few left the potential's cell as it was.", "The energies of the metals with a U, and of O₂, F₂ and Cl₂, each have a shift that is fitted to measured formation enthalpies.", "In our tests on fluorides of Cr and Co, the method favoured the metal's higher valence by about 0.2 eV per metal atom, which bears on the energy above the hull.", "The formation energy leaves out zero-point energy, which matters with so much hydrogen.", "A label such as Cu1 counts that element's sites, in the structure's order.", "Our list of phases has no other structure of this formula, so none was compared.", "r²SCAN binds monovalent Cu in oxides too weakly against divalent Cu and the metal, by about 0.1 eV for each Cu atom in our test against measurement. So it makes Cu₂O unstable against CuO and Cu, though the real one is stable.", "r²SCAN+U can choose the wrong magnetic order, or give one to a crystal that really has none."], "caution": "Some of these results are doubtful; see the notes after them.", "structure": {"cell": {"a": 7.455, "b": 7.535, "c": 8.069, "alpha": 88.41, "beta": 90, "gamma": 86.58}, "sites": [["Cu", "1a", 0, 0, 0], ["Cu", "1e", 0.5, 0.5, 0], ["Cu", "1f", 0.5, 0, 0.5], ["V", "1d", 0.5, 0, 0], ["V", "1g", 0, 0.5, 0.5], ["O", "2i", 0.0105, 0.7586, 0.9083], ["O", "2i", 0.096, 0.923, 0.2155], ["O", "2i", 0.2546, 0.0194, 0.5805], ["O", "2i", 0.262, 0.466, 0.8989], ["O", "2i", 0.4037, 0.4252, 0.216], ["O", "2i", 0.4669, 0.7492, 0.4508], ["H", "2i", -0.0047, 0.7593, 0.787], ["H", "2i", 0.1027, 0.794, 0.2401], ["H", "2i", 0.1118, 0.674, 0.9336], ["H", "2i", 0.1706, 0.1043, 0.5207], ["H", "2i", 0.2181, 0.9646, 0.2273], ["H", "2i", 0.221, 0.3484, 0.9265], ["H", "2i", 0.2514, 0.0493, 0.6986], ["H", "2i", 0.2658, 0.4741, 0.7756], ["H", "2i", 0.2864, 0.4841, 0.2416], ["H", "2i", 0.3781, 0.6838, 0.5123], ["H", "2i", 0.392, 0.2953, 0.223], ["H", "2i", 0.4266, 0.333, 0.5569], ["F", "2i", 0.0477, 0.2654, 0.4188], ["F", "2i", 0.0848, 0.5892, 0.2896], ["F", "2i", 0.2542, 0.4947, 0.5835], ["F", "2i", 0.2786, 0.0953, 0.8948], ["F", "2i", 0.3958, 0.7787, 0.0301], ["F", "2i", 0.4011, 0.0776, 0.2217]], "relaxed_in": "r²SCAN+U (U = 1 eV on V)", "before_relaxation": {"source": "a measured one from the Crystallography Open Database", "space_group": "P-1", "cell": {"a": 7.508, "b": 7.607, "c": 8.122, "alpha": 88.99, "beta": 89.8, "gamma": 87.16}, "sites": [["Cu", "1a", 0, 0, 0], ["Cu", "1e", 0.5, 0.5, 0], ["Cu", "1f", 0.5, 0, 0.5], ["V", "1d", 0.5, 0, 0], ["V", "1g", 0, 0.5, 0.5], ["O", "2i", 0.0201, 0.7628, 0.9054], ["O", "2i", 0.0956, 0.9192, 0.2124], ["O", "2i", 0.2553, 0.0261, 0.5771], ["O", "2i", 0.2669, 0.4592, 0.8969], ["O", "2i", 0.3993, 0.4264, 0.2138], ["O", "2i", 0.4657, 0.7507, 0.4585], ["H", "2i", 0.015, 0.76, 0.809], ["H", "2i", 0.096, 0.818, 0.234], ["H", "2i", 0.1, 0.697, 0.927], ["H", "2i", 0.188, 0.086, 0.526], ["H", "2i", 0.19, 0.952, 0.234], ["H", "2i", 0.241, 0.363, 0.919], ["H", "2i", 0.246, 0.041, 0.672], ["H", "2i", 0.268, 0.471, 0.801], ["H", "2i", 0.305, 0.473, 0.228], ["H", "2i", 0.383, 0.707, 0.497], ["H", "2i", 0.394, 0.324, 0.222], ["H", "2i", 0.453, 0.316, 0.557], ["F", "2i", 0.0476, 0.2677, 0.4179], ["F", "2i", 0.0832, 0.5901, 0.2914], ["F", "2i", 0.2477, 0.4976, 0.5814], ["F", "2i", 0.2746, 0.0858, 0.9028], ["F", "2i", 0.4048, 0.7757, 0.0303], ["F", "2i", 0.4098, 0.0704, 0.2217]]}}, "values": {"formation_energy_eV_per_atom": -1.566, "energy_above_hull_meV_per_atom": 0, "band_gap_eV": 0.53, "gap_is_direct": true, "least_direct_gap_eV": 0.53, "density_g_per_cm3": 2.7, "volume_Å3_per_atom": 8.53, "magnetic_order": "ferrimagnetic", "kind_of_order_is_decided_in_this_method": false, "net_moment_μB_per_formula_unit": 1.0, "dimensions_of_bonding": 3, "is_polar": false, "nearest_neighbours_Å": {"O–H": 0.97, "H–F": 1.56, "V–F": 1.89, "Cu–O": 1.94}, "neighbours": {"Cu1, Cu2 and Cu3": "4 O at 1.94 to 1.99 Å and 2 F at 2.22 to 2.41 Å", "V1 and V2": "6 F at 1.89 to 2.02 Å [VF₆ octahedron]", "O1, O2, O3, O4, O5 and O6": "2 H at 0.97 to 1.00 Å (106 to 108° apart) and 1 Cu at 1.94 to 1.99 Å", "H1, H2, H4, H5, H7, H8, H9, H11 and H12": "1 O at 0.98 to 1.00 Å, facing 1 F at 1.56 to 1.74 Å (O–H···F 166 to 179°)", "H3": "1 O at 0.98 Å, facing 1 O at 1.90 Å (O–H···O 154°)", "H6 and H10": "1 O at 0.97 to 0.98 Å, facing 1 F at 1.82 to 1.95 Å (O–H···F 142 to 158°)", "F1": "2 H at 1.67 and 1.71 Å (bonded to other atoms) and 1 V at 1.92 Å", "F2 and F3": "1 H at 1.56 to 1.60 Å (bonded to another atom) and 1 V at 1.93 to 2.01 Å", "F4": "1 H at 1.65 Å (bonded to another atom), 1 V at 1.95 Å and 1 Cu at 2.39 Å (V–F–Cu 118°)", "F5": "1 V at 1.89 Å and 1 Cu at 2.22 Å (V–F–Cu 133°)", "F6": "2 H at 1.64 and 1.65 Å (bonded to other atoms), 1 V at 2.02 Å and 1 Cu at 2.41 Å (V–F–Cu 131°)"}, "shortest_distances_of_other_pairs_Å": {"Cu–V": 3.73}, "lowest_mixture_of_other_formulas": [{"formula": "CuF2·2H2O", "space_group": "C2/m", "share_of_atoms": 0.509, "formation_energy_eV_per_atom": -1.364, "structure_is_from": "the Materials Project"}, {"formula": "VF3·3H2O", "space_group": "R3m", "share_of_atoms": 0.491, "formation_energy_eV_per_atom": -1.758, "structure_is_from": "the Materials Project"}], "energy_above_that_mixture_meV_per_atom": -9}, "measured": ["Measured at 293 K: a = 7.508 Å, b = 7.607 Å, c = 8.122 Å, α = 88.99°, β = 89.80° and γ = 87.16° (Zeitschrift für Naturforschung 42b, 1403, 1987; COD 7228608). The relaxed volume is 2.4% smaller. In the measured cell, the relaxed fractional coordinates put every atom but H within 0.11 Å of its measured place, and every H within 0.25 Å. A measured place of H is often rough, above all where it was found with X-rays, which hardly see H and put it too near the atom that it is bonded to. One Cu atom's 2 nearest F in the measured crystal lie at a mean of 2.32 Å, and in the relaxed one the same atoms lie at a mean of 2.39 Å. Either the calculation or the measurement may be at fault, since published coordinates are often much less sure than the cell.", "Measured: volume 8.74 Å³/atom (293 K, diffraction)."], "notes_on_the_results": {"notes": ["DFT reaches this structure both by itself and after a learned potential has taken the relaxation's first steps. No distortion of lower symmetry was looked for, except any that an order of spins or orbitals brings, so the crystal may be unstable against one.", "Through its 4 O and 2 F, each Cu shares corners with 2 V. Through its 6 F, V1 shares corners with 6 Cu. Through its 6 F, V2 shares no corner.", "The formation energy is relative to fcc Cu, V's fitted energy, O₂'s fitted energy, H₂ molecules and F₂'s fitted energy.", "The relaxed crystal is itself among the listed phases, one from the Materials Project, and the Materials Project or the COD lists a sample in its space group.", "The magnetic order is undecided, since the lowest states are too close to rank with confidence.", "Occupations of the d shells' natural orbitals, out of 1 for each spin, with U = 1 eV on V: V1, majority 0.99 × 2, 0.23, 0.17, 0.13 and minority 0.19, 0.16, 0.10, 0.07, 0.06; V2, majority 0.99 × 2, 0.23, 0.17, 0.12 and minority 0.19, 0.16, 0.09, 0.07, 0.06.", "The electrons with a U may settle in several states, and this is the lowest that a search found in this cell.", "The band gap is direct, at Γ. Both edges of the gap belong to the majority spin. The valence bands are as high at the zone-boundary point k = (0.5, 0, 0), to within 0.01 eV. The conduction bands are as low at the zone-boundary point k = (0.5, 0.5, 0.5), to within 0.01 eV. Here k is in the reciprocal axes of the conventional cell.", "The crystal has moments on Cu, which has no U, and in our tests on such compounds the gap in r²SCAN+U was typically a third of HSE06's."]}, "run_times": {"relaxation_and_ground_state": ["The learned potential PET-OMat, first guess at the structure, which DFT may not use (53 atoms): 24 s on 4 vCPUs (AMD EPYC).", "r²SCAN+U single point, 53 runs: from 14 s (53 atoms, 16 k-points, spin-polarised, light settings) to 3.1 min (106 atoms, 24 k-points, spin-polarised, light settings) on 16 vCPUs, summing to 53 min.", "r²SCAN+U search for the lowest filling of the orbitals, 3 runs (53 atoms, 8 k-points, spin-polarised, light settings): 26 s to 12 min each on 16 vCPUs (AMD EPYC), summing to 14 min.", "r²SCAN+U relaxation, 6 runs (spin-polarised): from 75 s (53 atoms, 36 k-points, 9 steps) to 5.6 min (106 atoms, 48 k-points, 2 steps) on 16 vCPUs (AMD EPYC), summing to 14 min.", "r²SCAN+U single point with band energies, 2 runs (53 atoms, 96 k-points, spin-polarised): 58 s (bands at 36 k-points) and 2.1 min (bands at 191 k-points) on 16 vCPUs (AMD EPYC).", "Together these used 23 vCPU-hours."]}}